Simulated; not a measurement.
{"formula": "In2Ga4Sn", "space_group": "Cmmm", "property": "Mössbauer parameters", "of": {"nucleus": "119Sn"}, "method": {"name": "r²SCAN", "program": "dft", "known_error": "In our tests its isomer shifts missed 27 measured ones by 0.12 mm/s on average, and its splittings were typically a quarter off, and too large for tin(II)."}, "notes": ["The parameters are for atoms at rest. Velocities are for the γ ray of 23.87 keV. The splitting has the sign of eQVzz, for the excited level's tabulated quadrupole moment Q of −132 mb (Stone, IAEA, INDC(NDS)-0833, 2021).", "The isomer shift is against CaSnO₃ or SnO₂, from the density at the nucleus by a straight line that is fitted to the measured shifts of 27 sites. How well it ranks similar crystals hasn't been tested.", "Spin–orbit coupling is left out, which can move the gradients at and beside In and Sn. In our tests it moved some heavy elements' by next to nothing, and Bi's in Bi₂Se₃ by over half.", "The remaining notes are on the crystal's structure and ground state.", "r²SCAN puts grey tin, the reference for Sn, about 0.1 eV per atom too far below white tin, the metal (against the real difference in Mehl et al., arXiv:2010.07168). So a metal's formation energy can be about 0.1 eV too high for each Sn atom, as our fit to measured intermetallics also finds, with a wide scatter. That changes its energy above the hull only where elemental Sn is a competing phase."], "caution": "The crystal's structure or ground state is in some doubt; see the notes after the results.", "structure": {"cell": {"a": 3.844, "b": 25.647, "c": 3.122}, "sites": [["In", "4i", 0, 0.2014, 0], ["Ga", "4i", 0, 0.0754, 0], ["Ga", "4j", 0, 0.3707, 0.5], ["Sn", "2c", 0.5, 0, 0.5]], "relaxed_in": "r²SCAN", "starting_structure": "a calculated one from the Alexandria database"}, "values": {"sites": {"Sn": {"isomer_shift_mm_per_s": 2.85, "quadrupole_splitting_mm_per_s": -0.31, "Vzz_1e21_V_per_m2": 3.61, "asymmetry": 0.53, "Vzz_axis": "along b (towards a neighbouring Ga)"}}}, "ground_state": {"method": "r²SCAN", "program": "dft", "energy_above_hull_meV_per_atom": 131, "magnetic_order": "none"}, "notes_on_the_results": {"notes": ["By Löwdin's projections, Sn's valence shell holds 1.54 s and 2.15 p electrons, of which the p orbital along the axis of Vzz holds 0.68 electrons, and the two across it 0.74 each on average. These counts move charge from anions to cations, so they compare only between sites with like neighbours, and to about 0.03 electron. In our tests an imbalance of under 0.2 electron followed the gradient poorly. In a few test crystals an s electron was worth about +3.6 mm/s of shift, and a p electron −0.4.", "The remaining notes are on the crystal's structure and ground state.", "The crystal's relaxation moved far from the starting structure."]}, "run_times": {"this_property": ["r²SCAN single point with electric field gradients, 2 runs (7 atoms): 16 s (1,280 k-points) and 17 s (2,496 k-points) on 16 vCPUs (AMD EPYC).", "r²SCAN single point (7 atoms, 560 k-points): 34 s on 4 vCPUs (AMD EPYC).", "Together these used 11 vCPU-minutes."]}}